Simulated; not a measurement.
{"formula": "V6O5F19", "space_group": "P1", "property": "magnetic ground state among collinear orders", "method": {"name": "r²SCAN+U+rVV10 (U = 1 eV on V)", "program": "dft", "known_error": "On oxides and halides with a U in our tests, it told rightly whether a magnet has a net moment or is an antiferromagnet in 158 of 184, missed measured ordered moments by 0.3 μB on average, and gave an order to 10 of 11 that really have none. Its competing phases and elements may have used any of our builds. Put on one zero, their energies agreed within 0.13 meV per atom in nine of ten, but about one magnetic run in fifty ended in another state."}, "notes": ["The moments are spins alone, and a site's is that within a sphere whose radius is about 0.4 of its atom's shortest bond.", "A label such as V4 counts that element's sites, in the structure's order.", "In our tests on five chlorides and bromides, the gap in r²SCAN with a U was up to 1.5 eV too narrow. We have tested no fluoride, whose gap may be several eV too narrow.", "A U can give moments to a compound with one d electron that really has none, as it does the metal SrVO₃, and VO₂, whose ions really pair."], "caution": "Some of these results are doubtful; see the notes after them.", "structure": {"cell": {"a": 5.506, "b": 5.506, "c": 12.141, "alpha": 76.95, "beta": 89.47, "gamma": 87.35}, "sites": [["V", "1a", 0, 0, 0], ["V", "1a", 0.0166, 0.2584, 0.3338], ["V", "1a", 0.3981, 0.0502, 0.6669], ["V", "1a", 0.4716, 0.4715, -0.0002], ["V", "1a", 0.5243, 0.8125, 0.3336], ["V", "1a", 0.898, 0.55, 0.6671], ["O", "1a", 0.1981, 0.8573, 0.6666], ["O", "1a", 0.1984, 0.2002, 1.0004], ["O", "1a", 0.2265, 0.0462, 0.3336], ["O", "1a", 0.6981, 0.3568, 0.6672], ["O", "1a", 0.7251, 1.012, 0.3335], ["F", "1a", -0.0675, 0.2028, 0.4754], ["F", "1a", -0.0551, 0.8704, 0.1416], ["F", "1a", -0.0593, 0.5458, 0.8095], ["F", "1a", 0.1845, 0.5196, 0.3339], ["F", "1a", 0.181, 0.3425, 0.6692], ["F", "1a", 0.2075, 0.7186, 0.9985], ["F", "1a", 0.4458, 0.0389, 0.8096], ["F", "1a", 0.4346, 0.3705, 0.1444], ["F", "1a", 0.441, 0.7102, 0.4745], ["F", "1a", 0.4375, 0.5093, 0.8552], ["F", "1a", 0.4404, 0.8491, 0.1928], ["F", "1a", 0.4394, 0.189, 0.5246], ["F", "1a", 0.6811, 0.8448, 0.6648], ["F", "1a", 0.6963, 0.5318, 0.3339], ["F", "1a", 0.7152, 0.2059, 0.0013], ["F", "1a", 0.6958, 0.6952, -0.0004], ["F", "1a", 0.9459, 0.6808, 0.5245], ["F", "1a", 0.9311, 0.3447, 0.1923], ["F", "1a", 0.9422, 0.0181, 0.8579]], "relaxed_in": "r²SCAN+U+rVV10 (U = 1 eV on V)", "starting_structure": "a calculated one from the Materials Project"}, "values": {"magnetic_order": "antiferromagnetic", "kind_of_order_is_decided_in_this_method": true, "net_moment_μB_per_formula_unit": 0.0, "site_moments_μB": {"V4": [0.74, -0.74], "F8": [0.04, -0.04], "F10": [0.04, -0.04], "F16": [0.03, -0.03]}, "list_of_orders": [{"order": "the ground state's order (spins opposed in all of the V4–V4 pairs at 5.51 Å and all at 12.14 Å)", "energy_meV_per_magnetic_atom": -2.3}, {"order": "spins opposed in all of the V4–V4 pairs at 5.51 Å and none at 12.14 Å", "energy_meV_per_magnetic_atom": -2.3}, {"order": "spins opposed in half of the V4–V4 pairs at 5.51 Å and none at 12.14 Å", "energy_meV_per_magnetic_atom": -1.2}, {"order": "spins opposed in half of the V4–V4 pairs at 5.51 Å and all at 12.14 Å", "energy_meV_per_magnetic_atom": -1.2}, {"order": "parallel spins", "energy_meV_per_magnetic_atom": 0}]}, "ground_state": {"method": "r²SCAN+U+rVV10", "program": "dft", "energy_above_hull_meV_per_atom": 19}, "notes_on_the_results": {"notes": ["By their coarse meshes of k-points, the list's energies can be several meV off.", "The crystal's relaxation moved far from the starting structure.", "Spins are opposed in all of the V4–V4 pairs at 5.51 Å and in none at 7.60 Å. The spins form alternating (111) layers, 3.9 Å apart.", "This is the lowest state found from 13 collinear starts. The list's distances and energies, per magnetic atom, are from rougher runs with fewer k-points, on the structure relaxed from parallel spins. With the two compared states relaxed and with the full k-points, this state lies 2.3 meV per magnetic atom below parallel spins. The list leaves out further states, from 0.0 up. The atoms that count as magnetic here are 1/6 of the V.", "The electrons with a U may settle in several states, and this is the lowest that a search found in this cell."]}}